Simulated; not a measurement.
{"formula": "RbNTeO3F4", "space_group": "P-1", "property": "effective masses", "method": {"name": "r²SCAN without spin–orbit coupling or phonons, as the bare bands' conductivity masses, averaged over each edge's carriers at 300 K", "program": "The DFT code and BoltzTraP2 26.3.1"}, "notes": ["A carrier's mass is the harmonic mean over directions.", "The distance to the next band is the least at one k-point, among the states within 0.1 eV of the edge.", "A density-of-states mass gives the effective density of states at 300 K, and can lie under the conductivity mass where a band isn't parabolic.", "Values are capped at 50 mₑ. A heavier mass is only rough, and the interpolation's noise can make it far too light.", "Coordinates of k are in the reciprocal axes of the conventional cell.", "The remaining notes are on the crystal's structure and ground state.", "The gap in r²SCAN is typically 20 to 30% too narrow, by our tests."], "caution": "Some of these results are doubtful; see the notes after them.", "values": {"electron_mass_mₑ": 17, "electron_masses_by_direction_mₑ": {"at 24° from [1−1−1]": 11, "at 23° from [11−1]": 22, "at 20° from [1−11]": 25}, "electron_density_of_states_mass_mₑ": 11, "effective_density_of_conduction_states_at_300_K_per_cm3": 9.3e+20, "conduction_bottom_at": "near k = (0.33, 0.2, 0.17)", "distance_to_the_next_conduction_band_eV": 0.0, "hole_mass_mₑ": 14, "hole_masses_by_direction_mₑ": {"at 2° from [1−10]": 5.2, "at 7° from c": 48, "at 12° from [110]": "over 50"}, "hole_density_of_states_mass_mₑ": 11, "effective_density_of_valence_states_at_300_K_per_cm3": 8.9e+20, "valence_top_at": "zone-boundary point k = (0.5, 0.5, 0)", "distance_to_the_next_valence_band_eV": 0.0}, "structure": {"cell": {"a": 8.92, "b": 9.091, "c": 9.457, "alpha": 76.5, "beta": 74.16, "gamma": 61.74}, "sites": [["Rb", "2i", 0.091, 0.141, 0.1409], ["Rb", "2i", 0.391, 0.3454, 0.7548], ["N", "2i", 0.1541, 0.5265, 0.149], ["N", "2i", 0.313, 0.0006, 0.5045], ["Te", "2i", 0.1191, 0.6706, 0.4233], ["Te", "2i", 0.3974, 0.8303, 0.812], ["O", "2i", 0.0398, 0.672, 0.1377], ["O", "2i", 0.1835, 0.4202, 0.0723], ["O", "2i", 0.2312, 0.0214, 0.6407], ["O", "2i", 0.2492, 0.1118, 0.4066], ["O", "2i", 0.25, 0.4817, 0.2476], ["O", "2i", 0.4495, 0.8723, 0.4812], ["F", "2i", 0.0982, 0.5035, 0.598], ["F", "2i", 0.1099, 0.7943, 0.5667], ["F", "2i", 0.1663, 0.9364, 0.9141], ["F", "2i", 0.2204, 0.8127, 0.2843], ["F", "2i", 0.3103, 0.6717, 0.8012], ["F", "2i", 0.3535, 0.54, 0.4428], ["F", "2i", 0.4013, 0.0202, 0.8792], ["F", "2i", 0.4404, 0.7108, 0.0025]], "relaxed_in": "r²SCAN", "starting_structure": "a calculated one from the Materials Project"}, "ground_state": {"method": "r²SCAN", "program": "dft", "energy_above_hull_meV_per_atom": 0, "magnetic_order": "none"}, "notes_on_the_results": {"notes": ["Holes, whose edge lies at the zone-boundary point k = (0.5, 0.5, 0): 5.20 mₑ at 2° from [1−10], 48.4 at 7° from c and 240 at 12° from [110], with a harmonic mean of 13.8. Their density-of-states mass, with all bands and valleys, is 10.8 mₑ. At the edge's own wavevector, the next band lies 0.07 eV lower. Among the states within 0.1 eV of the edge, that vertical distance falls to zero.", "The remaining notes are on the crystal's structure and ground state.", "The crystal's relaxation began in space group P1 with 40 atoms in the primitive cell, and ended within 0.03 Å of the higher symmetry of space group P-1."], "on_the_method": {"known_error": "We have no test on bands as narrow as its electrons' and holes', whose masses depend strongly on the functional, and whose real carriers often hop as small polarons."}}, "run_times": {"this_property": ["r²SCAN single point with band energies, 6 runs (40 atoms, 18 k-points): from 19 s (bands at 1 k-point) to 2.6 min (bands at 320 k-points) on 16 vCPUs, summing to 10 min.", "BoltzTraP2, band interpolation and Boltzmann transport (40 atoms, 8 bands, 370 irreducible k-points): 4 s on 4 vCPUs (Intel Xeon).", "Together these used 2.7 vCPU-hours."]}}